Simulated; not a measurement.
{"formula": "Rb5RuO4F2", "space_group": "Amm2", "property": "band gap", "method": {"name": "HSE06, without phonons or spin–orbit coupling", "program": "dft", "known_error": "In our one test on a magnet of a 4d or 5d metal HSE06's gap was about 2 eV wider than the measured one, and in 44 magnetic insulators of 3d metals it missed by 0.7 eV on average."}, "notes": ["Whether the gap is direct is judged in the zone of the magnetic cell, which is twice as large as the crystal's primitive cell and folds its bands.", "An atomic sphere holds only a third to three quarters of a 4d or 5d ion's spin.", "The remaining notes are on the crystal's structure and ground state.", "r²SCAN can choose the wrong magnetic order, or give one to a crystal that really has none."], "caution": "The crystal's structure or ground state is in some doubt; see the notes after the results.", "structure": {"cell": {"a": 8.058, "b": 9.935, "c": 6.645}, "sites": [["Rb", "2a", 0, 0, 0], ["Rb", "8f", 0.2628, 0.1871, 0.4815], ["Ru", "2b", 0.5, 0, 0.982], ["O", "4c", 0.3192, 0, 0.1491], ["O", "4e", 0.5, 0.142, 0.8055], ["F", "4d", 0, 0.2204, 0.7419]], "relaxed_in": "r²SCAN", "starting_structure": "a calculated one from the Alexandria database"}, "values": {"band_gap_eV": 1.8, "gap_type": "indirect", "least_direct_gap_eV": 1.89, "sizes_of_the_largest_moments_within_atomic_spheres_μB": {"Ru": 0.47}}, "ground_state": {"method": "r²SCAN", "program": "dft", "energy_above_hull_meV_per_atom": 49, "band_gap_eV": 0.35, "magnetic_order": "antiferromagnetic", "kind_of_order_is_decided_in_this_method": false}, "notes_on_the_results": {"notes": ["The remaining notes are on the crystal's structure and ground state.", "The magnetic order is undecided, since the lowest states are too close to rank with confidence.", "The ground state leaves out spin–orbit coupling, which is strong on Ru, and can change or remove the moments, and with them the order and any gap."]}, "run_times": {"this_property": ["HSE06 single point (24 atoms, 16 k-points, spin-polarised): 41 s on 32 vCPUs (Intel Xeon)."]}}